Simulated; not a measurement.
{"property": "XPS core-level shifts at a defect", "host": "orthorhombic Si₂N₂O", "formula": "Si2N2O", "space_group": "Cmc2_1", "defect": "P on a site of Si next to an interstitial H", "symbol": "P_Si–H_i(0)", "charge": 0, "series": ["Core-level shifts of P in orthorhombic Si₂N₂O", "Core-level shifts of the host's atoms around a guest on a site of Si next to an interstitial H in orthorhombic Si₂N₂O"], "method": "Every value is calculated by DFT, and not measured, in the plane-wave PAW program VASP 6.6.1. The cell has 160 sites, on a lattice from r²SCAN in our DFT code, with one mean-value k-point, a cutoff of 410 eV and the PAW files H, N, O, P_GW and Si_GW. The start is the lowest state of this charge in an earlier search of many sites, shapes and spins, in r²SCAN and HSE06. Its relaxation is in the meta-GGA r²SCAN, as a closed shell. That state's bonds, charges and core levels are used to choose at most three atoms, within 5.5 Å of the defect. On that structure, r²SCAN, the screened hybrid HSE06 and the GGA PBEsol give each one's binding energy as the difference of two total energies (ΔSCF), without and with a whole core hole. Its electron leaves the cell, the valence electrons relax, and the atoms and the other core electrons are held. The hole has no spin, and there is no spin–orbit coupling. Such an energy holds a constant of the PAW file, so only its shift is given, from a reference in the same supercell. Our own code aligns each cell with the perfect one by its far atoms' core levels, and takes out the potential of a charged defect's images, as Kumagai and Oba's point charges (Phys. Rev. B 89, 195205) in the crystal's calculated static permittivity. Bader charges are from critic2, with the smooth valence density summed in the whole density's basins, so they can differ from all-electron ones. The warm-ups start from neutral atoms' density, which in a charged cell draws a harmless warning from VASP's mixer (BRMIX).", "definitions": "A positive shift is to a higher binding energy. It's that between two peaks of one sample, with one Fermi level, in the limit of few defects. A defect that moves the Fermi level also moves all the peaks together, which isn't counted. A charged defect's own potential is counted, with no screening by free carriers or by a nearby defect of the other sign. The initial-state part is from the Kohn–Sham core level in the ground state, and the screening part is the rest, which is negative where the electrons screen the hole better than at the reference. The final state is the one that an SCF with a closed shell reached, and there are no satellites, widths or intensities. Few atoms lie beside a dilute defect, so a shift doesn't show that its peak could be seen. A small v is a vacancy.", "lab_check": "This method missed its lab check, whose mark was a mean miss of 25%. On 36 shifts of a host's atom with one or two known bonds changed, r²SCAN's mean miss was 0.63 eV, or 56% of the measured shifts' mean size (59% in HSE06 and 52% in PBEsol). Of the 34 that were measured at 0.3 eV or more, it gave 33 the right sign and 1 almost no shift, but it gave the smaller shift of Si–H in silicon the wrong sign. All are lines of O, C, Si, Ge or As, so no metal's line was checked, and none was measured at a lone defect in a bulk crystal. They are of the same bond at a surface, at an interface or in a film, where its strain, screening and charge differ. Our shift was too large in 13 of the 14 where our defect was charged (mostly O–H), and too small in 15 of the 22 where it was neutral. On 6 shifts between two forms of a guest, mostly in heavily doped or implanted samples, r²SCAN's mean miss was 2.55 eV (89%), with every sign right. Most of that miss is from two shifts in SiO₂ between forms of opposite charge, which it made about 2.5 times too large.", "known_error": "In our tests in r²SCAN, a cell about twice as large moved 35 shifts at 16 charged defects by a mean 0.02 eV (1.5% of their mean size) and at most 0.08, and 12 shifts at 6 neutral ones by a mean 0.04 eV (6%) and at most 0.15, at a deep defect in silicon. A cutoff of 600 eV with harder PAW files for the light elements moved 20 shifts by a mean 0.01 eV (0.7%). Like atoms' core levels in the perfect cells differ by up to 0.04 eV, and mostly by under 0.01, so a shift of under 0.1 eV means little. Searching 61 defects again, with three times the random moves, found a lower state at 7 of their 183 stable charges (4%).", "notes": ["H has no core level.", "In our tests on a few gas molecules, the frozen core of this PAW file for P made P 2p shifts about 8% larger than all-electron ΔSCF's in PySCF."], "lines": [{"line": "P 2p", "atom": "P2", "which": "the defect's own P", "neighbours_in_r²SCAN": "1 H at 1.42 Å, 1 O at 1.61 Å and 3 N at 1.69 to 1.89 Å", "Bader_charge_in_r²SCAN_e": 3.34, "against": "the line of P_Si(+1) in the same crystal", "shift_eV": {"r²SCAN": -1.81, "HSE06": -1.82, "PBEsol": -1.76}, "agreement_between_methods": "The three methods agree on the sign. They span 0.06 eV, or 3% of their mean size.", "parts_in_r²SCAN_eV": {"initial_state": -1.62, "screening": -0.19}, "alignment_and_images_included_in_r²SCAN_eV": -0.52, "reference_sites_in_r²SCAN": [{"neighbours": "1 O at 1.56 Å and 3 N at 1.64 to 1.65 Å", "Bader_charge_e": 3.56}]}, {"line": "N 1s", "atom": "N4", "which": "the N whose bonds the defect changes most, or one of several such, which is on or near a site of its own, 1.7 Å from the nearest part of the defect", "neighbours_in_r²SCAN": "1 P at 1.69 Å and 2 Si at 1.73 to 1.76 Å", "Bader_charge_in_r²SCAN_e": -2.22, "against": "the line of N in the perfect crystal", "shift_eV": {"r²SCAN": 0.29, "HSE06": 0.28, "PBEsol": 0.25}, "agreement_between_methods": "The three methods agree on the sign. They span 0.04 eV, or 15% of their mean size.", "parts_in_r²SCAN_eV": {"initial_state": 0.43, "screening": -0.14}, "alignment_and_images_included_in_r²SCAN_eV": 0.02, "reference_sites_in_r²SCAN": [{"neighbours": "3 Si at 1.72 to 1.73 Å", "Bader_charge_e": -2.31}]}, {"line": "O 1s", "atom": "O3", "which": "the O whose bonds the defect changes most, or one of several such, which is on or near a site of its own, 1.6 Å from the nearest part of the defect", "neighbours_in_r²SCAN": "1 P at 1.61 Å and 1 Si at 1.65 Å", "Bader_charge_in_r²SCAN_e": -1.59, "against": "the line of O in the perfect crystal", "shift_eV": {"r²SCAN": 0.15, "HSE06": 0.17, "PBEsol": 0.16}, "agreement_between_methods": "The three methods agree on the sign. They span 0.02 eV, or 13% of their mean size.", "parts_in_r²SCAN_eV": {"initial_state": 0.36, "screening": -0.21}, "alignment_and_images_included_in_r²SCAN_eV": 0.02, "reference_sites_in_r²SCAN": [{"neighbours": "2 Si at 1.63 Å", "Bader_charge_e": -1.64}]}], "structure_in_r²SCAN": {"shape": "One H lies between the sites, with 1 P at 1.42 Å, 1 O at 2.08 Å and 3 N at 2.21 to 2.34 Å. One P lies 0.33 Å from a 4-fold site of Si, with 1 H at 1.42 Å, 1 O at 1.61 Å and 3 N at 1.69 to 1.89 Å. Those two atoms are 1.42 Å apart.", "largest_force_eV_per_Å": 0.03, "triplet_above_the_closed_shell_at_this_structure_and_k_point_eV": 5.59, "nearest_and_most_shifted_atoms": {"columns": "atom, x, y and z (Å from the defect's middle), Bader charge (e), and initial-state shift (eV; N 1s, O 1s, P 2p and Si 2p) from its own site in the perfect crystal, or for one of the defect's own atoms from its reference", "rows": ["H1 -0.291 -0.582 -0.281 -0.57 –", "P2 0.291 0.582 0.281 +3.34 -1.62", "O3 -1.163 0.892 0.895 -1.59 +0.36", "N4 1.393 -0.371 1.145 -2.22 +0.43", "N5 0.861 1.019 -1.270 -2.22 +0.36", "N6 0.842 2.208 1.075 -2.17 -0.12", "N7 1.445 -1.774 -1.308 -2.29 +0.11", "Si8 1.764 -1.909 0.382 +3.12 +0.15", "O9 -1.100 -2.670 -1.804 -1.64 +0.06", "Si10 1.778 -0.246 -2.053 +3.12 +0.14", "Si11 -2.744 0.906 0.428 +3.12 +0.12", "Si12 0.463 2.518 -2.034 +3.13 -0.01", "Si13 1.766 -0.223 2.823 +3.13 +0.03", "Si14 0.474 -2.999 -2.049 +3.13 +0.05", "Si15 0.431 2.452 2.738 +3.12 -0.11", "N16 0.823 -3.136 1.133 -2.31 +0.09", "N17 -3.021 0.984 -1.265 -2.31 +0.23", "N18 1.392 3.742 -1.293 -2.31 -0.13", "N19 -3.188 2.379 1.175 -2.30 -0.20"]}, "references": {"P_Si(+1)": "One P lies on a 4-fold site of Si, with 1 O at 1.56 Å and 3 N at 1.64 to 1.65 Å."}, "primitive_cell_Å": ["0.0000 0.0000 4.8559", "4.4423 2.7505 0.0000", "-4.4423 2.7505 0.0000"], "supercell_matrix": [[-2, 2, 1], [-2, -2, -1], [0, -2, 1]], "nearest_image_Å": 13.5}, "run_times": ["r²SCAN relaxation in VASP, with core levels and a triplet's single point, 2 runs (160 to 161 atoms): 709 to 976 s each on 16 vCPUs (AMD EPYC).", "r²SCAN relaxation of the perfect cell in VASP, with core levels (160 atoms): 292 s on 16 vCPUs (AMD EPYC).", "r²SCAN single point in VASP, and its Bader charges in critic2, 3 runs (160 to 161 atoms): 269 to 393 s each on 16 vCPUs (AMD EPYC).", "r²SCAN single points without a core hole and with each, in VASP, from a semilocal warm-up, 4 runs (160 to 161 atoms): 330 to 877 s each on 16 vCPUs (AMD EPYC).", "HSE06 single point without a core hole, in VASP, from a semilocal warm-up, 3 runs (160 to 161 atoms): 544 to 1,029 s each on 16 vCPUs (AMD EPYC, Intel Xeon).", "HSE06 single point with a core hole, in VASP, from a semilocal warm-up, 6 runs (160 to 161 atoms): 562 to 1,014 s each on 16 vCPUs (AMD EPYC, Intel Xeon).", "PBEsol single points without a core hole and with each, in VASP, from a semilocal warm-up, 4 runs (160 to 161 atoms): 149 to 311 s each on 16 vCPUs (AMD EPYC).", "PBEsol single point without a core hole, in VASP, from a semilocal warm-up (160 atoms): 70 s on 16 vCPUs (AMD EPYC)."]}